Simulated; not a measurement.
{"formula": "C7H4N2O2Se", "space_group": "P2_1", "property": "band gap under pressure", "method": {"name": "r²SCAN+rVV10, from cells of slightly less and more volume with the shape and atoms relaxed, at 0 K", "program": "dft", "known_error": "In our tests of r²SCAN on nine mostly stiff crystals without moments, the gap's dE/d ln V was on average 1.0 eV from the measured one and its dE/dP 7 meV per GPa, though a soft crystal's error per GPa can be many times that."}, "notes": ["Its molecules, chains or layers are only weakly bound to one another, so the modulus, and any slope per GPa, is rough.", "The remaining notes are on the crystal's structure and ground state.", "In a crystal of molecules, the gap in r²SCAN+rVV10 was typically 35 to 45% narrower than by G₀W₀ in our tests."], "structure": {"cell": {"a": 3.864, "b": 6.894, "c": 13.885, "beta": 88.3}, "sites": [["C", "2a", 0.0633, 0, 0.1723], ["C", "2a", 0.1218, 0.8311, 0.4553], ["C", "2a", 0.1413, 0.9883, 0.2697], ["C", "2a", 0.1588, 0.1644, 0.1209], ["C", "2a", 0.3171, 0.1364, 0.3157], ["C", "2a", 0.3345, 0.3113, 0.1675], ["C", "2a", 0.4169, 0.2992, 0.2639], ["H", "2a", 0.0751, 0.3851, 0.8633], ["H", "2a", 0.1006, 0.1781, 0.0456], ["H", "2a", 0.3785, 0.1279, 0.3911], ["H", "2a", 0.4437, 0.914, 0.7013], ["O", "2a", 0.3305, 0.5022, 0.0315], ["O", "2a", 0.3719, 0.1013, 0.8483], ["N", "2a", 0.2059, 0.8813, 0.5308], ["N", "2a", 0.4372, 0.4825, 0.1132], ["Se", "2a", 0.0131, 0.2572, 0.6643]], "relaxed_in": "r²SCAN+rVV10", "starting_structure": "a measured one from the Crystallography Open Database"}, "values": {"gap_slope_with_pressure_meV_per_GPa": -177, "gap_slope_with_log_volume_eV": 2.45, "least_direct_gap_slope_with_log_volume_eV": 2.45, "hydrostatic_bulk_modulus_GPa": 13.9}, "ground_state": {"method": "r²SCAN+rVV10", "program": "dft", "energy_above_hull_meV_per_atom": 513, "band_gap_eV": 2.24, "magnetic_order": "none"}, "notes_on_the_results": {"notes": ["With 2% less and more volume (steps of 0.02 in ln V), and the shape and atoms relaxed, the pressure changes by +0.30 and −0.26 GPa, which is a bulk modulus of 13.9 GPa. Each 1% of volume changes a by 0.59%, b by 0.12% and c by 0.28%, and the angles too.", "The r²SCAN+rVV10 gap changes by −50 meV when squeezed and by +48 meV when stretched, so dE/d ln V is 2.45 eV and dE/dP is −176.9 meV per GPa.", "The gap stays direct, so the least direct gap has nearly the same slope.", "The remaining notes are on the crystal's structure and ground state.", "Its volume ends 8% smaller than in the measured structure from which it began. The calculation leaves out thermal and zero-point expansion."]}, "run_times": {"this_property": ["r²SCAN+rVV10 relaxation in a fixed cell, 9 runs (32 atoms, 112 k-points): from 27 s (3 steps) to 1.9 min (8 steps) on 16 vCPUs, summing to 8.8 min.", "r²SCAN+rVV10 single point with band energies, 3 runs (32 atoms, 24 k-points, bands at 46 k-points): 12 to 15 s each on 16 vCPUs (Intel Xeon), summing to 41 s.", "Together these used 2.5 vCPU-hours."]}}